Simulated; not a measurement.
{"formula": "NaNbO3", "space_group": "Pmn2_1", "property": "orbital make-up of the electronic states", "method": {"name": "r²SCAN, with Löwdin's projections of the states", "program": "our DFT code", "known_error": "In our tests on 61 crystals, our DFT code and VASP agreed within 0.05 eV on a centre and 1 point on a share nine times in ten, but another choice of orbitals often changes a share by 10 to 60% of itself, and typically moves a centre by 0.1 eV, or by 0.3 for an early metal's d and 0.7 for a metal's p."}, "notes": ["Our DFT code projects the states on free atoms' orbitals, made orthogonal by Löwdin's method, and our own script averages over energy, so counts and shares are approximate.", "A shell's centre is the mean energy of the middle 80% of its filled states, over all its element's atoms, and its marks are the means around their 10% and 90% points. Its count includes its share of the bonds, so a formally empty shell has one too.", "What a shell has below the lowest energy that is counted, as in the 2s bands of N, O and F, is left out, so its count can be short.", "Energies are from the valence-band top, and states are counted down to −12 eV. A shell may have gaps between its marks, so its centre is a mean and needn't be a level. Weight in a distant band can pull a mark far out, and the centre too.", "The shares of the highest filled and the lowest empty state are means over any states that are degenerate with them. Those within 0.3 eV can differ, since a flatter band nearby can outweigh that state.", "The rest of the states lies in shells that aren't named, such as most elements' outer s, or in no orbital, as between the atoms. Most metals' empty p shells aren't projected on, so their neighbours' counts and shares take in part of that weight.", "The remaining notes are on the crystal's structure and ground state.", "The gap in r²SCAN is typically 20 to 30% too narrow, by our tests."], "structure": {"cell": {"a": 7.755, "b": 5.549, "c": 5.504}, "sites": [["Na", "2a", 0, 0.2131, 0], ["Na", "2a", 0, 0.7334, 0.4925], ["Nb", "4b", 0.2462, 0.7443, 0.0042], ["O", "2a", 0, 0.2628, 0.5398], ["O", "2a", 0, 0.7667, 0.9089], ["O", "4b", 0.2154, 0.959, 0.2661], ["O", "4b", 0.2165, 0.457, 0.1826]], "relaxed_in": "r²SCAN", "starting_structure": "a calculated one from the Materials Project"}, "values": {"filled_shells": {"Nb 4d": {"electrons_per_atom": 2.5, "centre_eV": -3.53, "lower_mark_eV": -4.9, "upper_mark_eV": -1.8}, "O 2p": {"electrons_per_atom": 4.9, "centre_eV": -2.08, "lower_mark_eV": -4.3, "upper_mark_eV": -0.5}}, "shares_within_0.3_eV_of_the_valence_band_top_percent": {"O 2p": 98, "the rest": 1}, "shares_within_0.3_eV_of_the_conduction_band_bottom_percent": {"Nb 4d": 89, "O 2p": 10, "the rest": 1}, "shares_of_the_highest_filled_state_percent": {"O 2p": 99, "the rest": 1}, "shares_of_the_lowest_empty_state_percent": {"Nb 4d": 91, "O 2p": 8, "the rest": 1}}, "ground_state": {"method": "r²SCAN", "program": "our DFT code", "energy_above_hull_meV_per_atom": 0, "magnetic_order": "none"}, "run_times": {"this_property": ["Our DFT code, r²SCAN single point with density of states (20 atoms, 100 k-points, 700-point k-mesh for the density of states): 41 s on 16 vCPUs (AMD EPYC)."]}}